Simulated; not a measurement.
{"material": "amorphous Al₅₄Hf₄₆ oxynitride with 44% N", "nominal_atomic_percent": {"Al": 22.33, "Hf": 19.02, "N": 25.8, "O": 32.84}, "how_its_cells_were_made": "The learned potential PET-MAD-S 1.6 cooled 6 melts of about 100 atoms (starting temperature 4100 to 4500 K) at 91 to 99 K/ps, with its pressure corrected to DFT's, to 45% of their starting temperature, and then to 300 K in a few ps. VASP, in r²SCAN+rVV10 without spin, then relaxed each glass's atoms and volume at 0 K. Springs kept the hot anions from pairing. So fast a quench leaves more disorder than a real glass has, and the composition may really crystallise or unmix.", "cell": "Number 2 of 6. One cell's values scatter about the glass's.", "atoms_in_the_cell": {"Al": 23, "Hf": 20, "N": 27, "O": 34}, "structure": {"method": "A learned potential's quench, last relaxed in r²SCAN+rVV10 by our DFT code.", "cubic_cell_side_angstrom": 10.669, "positions_angstrom": {"Al": [[7.87, 9.3, 5.17], [2.67, 4.35, 5.23], [9.05, 0.44, 3.38], [6.3, 8.09, 7.1], [6.1, 3.57, 2.97], [10.63, 3.14, 7.49], [9.57, 6.31, 0.66], [0.97, 3.76, 10.48], [1.26, 5.7, 8.38], [1.2, 0.98, 1.13], [2.75, 2.71, 8.21], [5.17, 3.33, 7.7], [3.44, 0.34, 10.09], [4.24, 6.05, 7.21], [1.01, 0.24, 8.65], [3.46, 1.94, 2.61], [8.77, 5.14, 3.34], [4.0, 3.44, 0.33], [7.71, 2.67, 9.02], [3.48, 1.64, 5.43], [2.87, 7.23, 4.47], [6.14, 0.44, 7.06], [10.24, 5.25, 5.59]], "Hf": [[7.74, 5.33, 8.34], [0.91, 5.09, 2.31], [5.04, 9.72, 4.56], [0.5, 2.44, 4.24], [3.19, 9.5, 7.56], [2.09, 10.12, 3.81], [6.52, 0.93, 1.18], [7.86, 2.79, 5.78], [3.74, 5.81, 2.05], [6.71, 5.5, 0.76], [1.26, 8.33, 0.28], [4.14, 7.1, 9.79], [10.58, 10.65, 6.07], [4.17, 9.0, 1.33], [9.24, 2.88, 1.28], [10.23, 8.11, 3.15], [9.98, 8.08, 7.75], [7.23, 8.4, 2.09], [7.42, 8.54, 9.57], [9.36, 10.57, 0.11]], "N": [[8.84, 3.64, 7.68], [8.33, 6.6, 2.15], [3.27, 9.1, 9.76], [6.59, 2.13, 7.56], [1.09, 9.44, 7.48], [0.4, 6.91, 1.57], [10.12, 4.59, 0.45], [1.25, 3.82, 8.65], [5.05, 2.62, 1.75], [8.03, 1.65, 10.54], [2.38, 4.24, 1.04], [7.62, 9.74, 0.66], [10.17, 3.73, 3.05], [9.34, 9.1, 6.15], [2.73, 0.86, 8.49], [7.8, 7.32, 7.79], [0.77, 3.82, 5.78], [9.29, 9.29, 9.23], [4.64, 7.75, 7.73], [3.93, 0.57, 3.84], [2.44, 5.56, 3.59], [3.63, 3.14, 6.62], [7.05, 4.23, 9.87], [3.02, 7.29, 0.84], [5.85, 7.62, 0.39], [8.42, 9.32, 3.46], [9.41, 1.55, 5.02]], "O": [[5.6, 5.3, 2.67], [5.75, 9.72, 2.6], [0.87, 10.47, 10.37], [7.68, 1.42, 2.7], [0.65, 7.07, 9.39], [10.61, 1.34, 7.73], [6.43, 8.25, 5.36], [3.31, 8.9, 5.39], [2.89, 1.55, 0.64], [4.7, 5.19, 0.19], [0.07, 10.24, 3.98], [10.02, 0.98, 1.92], [0.03, 6.14, 7.08], [3.25, 6.01, 5.81], [6.81, 0.09, 5.44], [2.29, 9.8, 1.77], [7.67, 4.07, 2.17], [6.31, 3.12, 4.64], [4.94, 0.0, 0.28], [0.3, 2.19, 0.15], [4.12, 7.88, 3.24], [1.78, 0.87, 5.44], [8.27, 6.57, 10.14], [10.25, 9.14, 1.36], [5.73, 5.04, 7.48], [3.02, 5.85, 8.52], [2.98, 2.96, 4.13], [10.17, 6.21, 4.1], [1.42, 8.17, 4.01], [6.49, 9.69, 8.05], [1.66, 1.42, 2.79], [4.46, 0.23, 6.46], [8.55, 4.66, 5.13], [4.21, 3.07, 9.25]]}}, "density": {"method": "The volume that VASP's r²SCAN+rVV10 gave after the learned potential's quench.", "known_error": "It was 4% from the measured density (root mean square) in 45 oxide glasses and dense films.", "g_per_cm3": 6.99}, "thermal_conductivity": {"method": "Calculated by the harmonic theory of Allen and Feldman, in r²SCAN+rVV10 without spin, by our plane-wave PAW DFT code. That relaxed the cell's atoms again at its volume, to 0.003 eV/Å, and found its force constants by perturbation theory, at 500 eV and Γ. They were interpolated to 4×4×4 wavevectors, with the long-ranged forces of the Born charges. A mode's diffusivity sums its couplings to the others by the heat flux, and we gave that sum's delta function a Gaussian's standard deviation of 1.3 meV, which is four spacings of the lower half of the modes. The modes have Bose–Einstein statistics, and the structure is frozen at every temperature. Anharmonicity, the long free paths of sound waves, any electrons' heat and a film's interfaces are left out.", "known_error": "It usually reads low, and it failed its check on films. For about 55 bulk oxide glasses at room temperature, it gave a median 0.8 of the measured value, and 0.65 to 1.1 for eight in ten. About a quarter of those were measured as diffusivities, which we multiplied by our own heat capacities. For 19 oxide and nitride films the median was 0.8 too, but that range was 0.5 to 1.6, and it predicted the changes between one laboratory's films no better than assuming none. In–Zn and In–Ga–Zn oxides read 0.45 to 0.75, and no oxide of Hf or Zr could be checked. Other temperatures are nearly unchecked, and the cold values can be much lower still, as Si₃N₄'s was at 100 K.", "at_300_k_w_per_m_k": 0.846, "along_x_y_and_z_at_300_k_w_per_m_k": [0.888, 0.813, 0.837], "by_temperature_w_per_m_k": {"100 K": 0.334, "150 K": 0.505, "200 K": 0.649, "250 K": 0.762, "300 K": 0.846, "400 K": 0.957, "500 K": 1.02, "600 K": 1.06}}, "dielectric_response": {"method": "Perturbation theory in r²SCAN+rVV10 by our DFT code, on a shifted 2×2×2 mesh, with the ions' part from the harmonic modes at Γ. One soft mode can dominate that part in a cell.", "known_error": "These weren't themselves checked against measurements. In 356 oxide cells both constants were a median 2% above those of a method in VASP, whose static constant erred by about 25% against measured oxides. That one was 1.6 to 1.8 times too high for five of nine films with much La or Zr, and only 0.4 to 0.6 of the four highest measured constants, those of Nb₂O₅, SrTa₂O₆, LaLuO₃ and a bismuth borate.", "electronic_dielectric_constant": 4.75, "static_dielectric_constant": 21.1, "mean_born_charges_e": {"Al": 2.88, "Hf": 4.53, "N": -2.85, "O": -2.34}}, "run_times": ["r²SCAN+rVV10 relaxation, perturbation theory with a field and Allen–Feldman sums in our DFT code (104 atoms): 599 s on 16 vCPUs (AMD EPYC)."]}